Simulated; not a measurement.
{"fragment": "CH3N", "formula": "CH3N", "face": "Mo₅Si₃(110)", "about": "Part of a network of reactions for the thermal atomic layer deposition of Mo5Si3 on itself. The slab was cut from the crystal at rev-vdW-DF2's lattice (a = 9.661, c = 4.905 Å), and is 6.8 Å thick, with its lowest 39% of atoms held and Si outermost. In rev-vdW-DF2 it had the lowest surface energy of 18 endings of 3 low-index faces that aren't polar, each in its smallest cell, at chemical potentials midway between those of the film's equilibria with its two neighbouring solids. In rev-vdW-DF2's tests of this slab with Cl, CO and an adatom, a finer k-mesh than the energies' moved an energy of adsorption by up to 0.01 eV (0.7%), a wider cell (where the site was the same) by 0.010 eV (0.5%), and more held layers by 0.11 eV (5.8%), where the percentages are of those energies' mean size.", "method": "Plane-wave PAW DFT. rev-vdW-DF2 made the structures and vibrations, from starts that learned potentials proposed, and r²SCAN+rVV10, optB88-vdW and RPBE are single points on those structures. optB88-vdW is close kin to rev-vdW-DF2, so their agreement shows little, and RPBE has no dispersion, so it binds large fragments too weakly. A star marks what is adsorbed. Each fragment is alone in its cell on a clean face, where a film that grows is crowded and rough. Energies are electronic, with no zero-point energy unless they say so. The slab is Mo30Si24, with its lowest 21 atoms held, in a cell of 1.01 nm² by 22.5 Å, with a dipole correction. Its k-mesh is 2×2 shifted for structures and 3×3 for energies, which are extrapolated from a Gaussian smearing of 0.2 eV. Each energy had a search for lower electronic states. rev-vdW-DF2's also tested for a magnet, and the other methods have spin only where it found one. Free molecules and solids were relaxed in rev-vdW-DF2 too, in cells and meshes of their own, and each method has one cutoff for them and the slab. Atoms count as bonded within 1.22 times the sum of their covalent radii plus 0.1 Å, and hollows of different stacking aren't told apart. Wavenumbers are with the slab held still, so by the reduced mass the stretch of a bond to one of its atoms is too low, by up to about half where that atom is much the lighter.", "search": "The learned potential PET-MAD relaxed 40 starts, which were made by docking it at random sites. It then tried 16 changes to the lowest. Another learned potential relaxed 96 more starts. DFT relaxed 3 of the proposed structures.", "known_errors": ["Against 9 binding energies of H, O and small molecules on Ru, Rh and Ir, derived from measurements, the mean absolute error was 0.33 eV (29% of the mean size) in rev-vdW-DF2, 0.49 (43%) in r²SCAN+rVV10, 0.33 (29%) in optB88-vdW and 0.29 (25%) in RPBE. In rev-vdW-DF2, all of them were too strong. RPBE's error is mostly that of NH₃ and two alkanes, which it binds too weakly or not at all. In rev-vdW-DF2, 7 differences between them of over 0.2 eV (0.61 on average) were 25% off, and 100% had the right sign. So rev-vdW-DF2 missed our pass mark (0.2 eV and 25%, with differences under 50% off and 85% right in sign). Trends between faces are barely tested. No measured case had a halogen, a precursor or a large ligand, or was on Mo or a compound.", "A random 75 early fragments were searched again, about three times as hard and from another seed. In rev-vdW-DF2 that found a state over 0.1 eV lower (3% of a mean formation energy) in 6 of them, by at most 0.8 eV. The larger ones among them had had about 50 to 65 starts on PET-MAD, where later ones have 112."], "first_starts_that_became_something_else_on_PET-MAD": {"HCN* + 2 H*": 1}, "formation_energy_eV": {"reaction": "CH4(g) + NH3(g) → CH3N* + 2 H2(g)", "rev-vdW-DF2": -0.22, "r²SCAN+rVV10": -0.1, "optB88-vdW": -0.27, "RPBE": 0.65, "range": "0.92 eV, 297% of their mean size (0.17 eV without RPBE)", "signs": "differ, but only by RPBE's"}, "in_rev-vdW-DF2": {"bonded": "N to 2 Mo and 1 Si", "bonds_to_the_slab_Å": {"N5–Si(s)": [1.82], "N5–Mo(s)": [2.13, 2.13]}, "own_bonds_Å": {"C1–H2": 1.1, "C1–H3": 1.1, "C1–H4": 1.1, "C1–N5": 1.47}, "bader_charge_e": -1.15, "bader_charges_e": {"C1": 0.33, "H2": 0.01, "H3": 0.01, "H4": 0.02, "N5": -1.52}, "work_function_eV": {"clean": 4.92, "with_it": 4.6}, "d_band_centre_of_the_bonded_atoms_when_clean_eV": -0.32, "largest_move_of_a_slab_atom_Å": 0.12, "wavenumbers_cm-1": "145 156 205 380 443 467 1052 1083 1099 1386 1419 1431 2896 2959 2985", "poses_and_their_eV_above_it_on_the_structures_mesh": [["N to 2 Mo and 1 Si", 0.0], ["N to 2 Mo", 0.37], ["N to 1 Mo and 2 Si", 0.46]], "structure_Å": "C1 0.00 0.00 1.70; H2 0.24 1.02 2.06; H3 -1.01 -0.28 2.05; H4 0.73 -0.70 2.14; N5 0.06 -0.06 0.24; Si(s) -1.01 0.94 -0.85; Mo(s) 1.81 0.23 -0.95; Mo(s) -0.09 -1.82 -0.95"}, "run_times": ["a search for a fragment's poses with the learned potential PET-MAD (59 atoms): 140 s on 16 vCPUs (AMD EPYC).", "relaxations with a learned potential, and not DFT (59 atoms): 14 s on one shared H100.", "rev-vdW-DF2 relaxation of a slab, 4 runs (54 to 59 atoms): 20 to 244 s each on 16 vCPUs (AMD EPYC, Intel Xeon).", "rev-vdW-DF2 single point on a slab, with a search for lower electronic states, 3 runs (54 to 59 atoms): 14 to 323 s each on 16 vCPUs (AMD EPYC, Intel Xeon).", "r²SCAN+rVV10 single point on a slab, with a search for lower electronic states, 2 runs (54 to 59 atoms): 105 to 123 s each on 16 vCPUs (AMD EPYC, Intel Xeon).", "optB88-vdW single point on a slab, with a search for lower electronic states, 2 runs (54 to 59 atoms): 19 to 26 s each on 16 vCPUs (AMD EPYC).", "RPBE single point on a slab, with a search for lower electronic states, 2 runs (54 to 59 atoms): 16 to 35 s each on 16 vCPUs (AMD EPYC, Intel Xeon).", "rev-vdW-DF2 force constants of an adsorbate by finite differences in the DFT code (59 atoms): 1,606 s on 16 vCPUs (Intel Xeon)."]}